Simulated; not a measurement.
{"formula": "Ni2NbBO6", "space_group": "Pnma", "property": "infrared spectrum", "method": {"name": "r²SCAN+U (U = 2.4 eV on Ni), from the harmonic vibrations at Γ and the Born charges, with those charges from Berry phases, and with the electronic permittivity in HSE06", "program": "dft", "known_error": "In our tests of r²SCAN on 200 measured infrared and Raman lines of 41 crystals, half of the frequencies were within 1.6% and nine in ten within 7%, soft ones worst, but no intensity was compared with a measurement; none of those tests was on a magnet."}, "notes": ["In our tests HSE06's electronic permittivity was 5% below the measured one in MnO, and 7 to 25% below PBEsol+U's in four oxides.", "By symmetry, the optical modes are 17Ag + 13B1g + 17B2g + 13B3g, seen in Raman spectra alone; 16B1u + 12B2u + 16B3u, seen in infrared spectra alone; and 13Au, seen in neither.", "Only a few kinds of bond are examined in naming a mode's motion, so it may also stretch others.", "The lines are at their harmonic, transverse frequencies. Stability away from Γ wasn't calculated. Intensities are areas, averaged over directions and for a mole of the formula as it's written. A relative one has the largest as 100, and is null where symmetry forbids the line. Brackets give the direction of the field that is absorbed. Only the main shares of the kinetic energy are given.", "The remaining notes are on the crystal's structure and ground state.", "In our tests on oxides of divalent Mn or Ni, the gap in r²SCAN with a U was mostly too narrow, by up to 1.8 eV.", "r²SCAN+U can choose the wrong magnetic order, or give one to a crystal that really has none."], "caution": "Some of these results are doubtful; see the notes after them.", "structure": {"cell": {"a": 10.091, "b": 8.633, "c": 4.496}, "sites": [["Ni", "8d", 0.1354, 0.0701, 0.0207], ["Nb", "4c", 0.4195, 0.25, 0.0251], ["B", "4c", 0.2261, 0.25, 0.5909], ["O", "4c", 0.0844, 0.25, 0.7168], ["O", "4c", 0.2271, 0.25, 0.2721], ["O", "8d", 0.0393, 0.5836, 0.7587], ["O", "8d", 0.2081, 0.6158, 0.2404]], "relaxed_in": "r²SCAN+U (U = 2.4 eV on Ni)", "starting_structure": "a measured one from the Crystallography Open Database"}, "values": {"infrared_active_lines": 44, "strongest_line_cm-1": 1013, "its_intensity_km_per_mol": 1320, "total_intensity_km_per_mol": 9265, "highest_polar_longitudinal_frequency_cm-1": 1115, "lines": [{"frequency_cm-1": 106, "symmetry": "B3g", "relative_intensity": null, "raman_active": true, "kinetic_energy": "Ni 47%, O 29%, Nb 20%"}, {"frequency_cm-1": 107, "symmetry": "Au", "relative_intensity": null, "raman_active": false, "kinetic_energy": "Nb 51%, Ni 36%"}, {"frequency_cm-1": 124, "symmetry": "Ag", "relative_intensity": null, "raman_active": true, "kinetic_energy": "Ni 50%, O 30%, Nb 15%"}, {"frequency_cm-1": 126, "symmetry": "B3u (∥ a)", "relative_intensity": 2, "raman_active": false, "kinetic_energy": "Nb 50%, Ni 35%"}, {"frequency_cm-1": 132, "symmetry": "Ag", "relative_intensity": null, "raman_active": true, "kinetic_energy": "Nb 44%, Ni 33%, O 20%"}, {"frequency_cm-1": 150, "symmetry": "B2g", "relative_intensity": null, "raman_active": true, "kinetic_energy": "Nb 59%, O 25%"}, {"frequency_cm-1": 151, "symmetry": "Au", "relative_intensity": null, "raman_active": false, "kinetic_energy": "Ni 63%, O 35%"}, {"frequency_cm-1": 157, "symmetry": "B3g", "relative_intensity": null, "raman_active": true, "kinetic_energy": "Ni 51%, Nb 34%"}, {"frequency_cm-1": 157, "symmetry": "B1g", "relative_intensity": null, "raman_active": true, "kinetic_energy": "Ni 46%, Nb 40%"}, {"frequency_cm-1": 159, "symmetry": "B2u (∥ b)", "relative_intensity": 0, "raman_active": false, "kinetic_energy": "Ni 83%, O 16%"}, {"frequency_cm-1": 168, "symmetry": "Au", "relative_intensity": null, "raman_active": false, "kinetic_energy": "Ni 63%, O 34%"}, {"frequency_cm-1": 172, "symmetry": "B2u (∥ b)", "relative_intensity": 8, "raman_active": false, "kinetic_energy": "Ni 51%, O 30%, Nb 15%"}, {"frequency_cm-1": 172, "symmetry": "B2g", "relative_intensity": null, "raman_active": true, "kinetic_energy": "Ni 65%, Nb 22%"}, {"frequency_cm-1": 185, "symmetry": "Ag", "relative_intensity": null, "raman_active": true, "kinetic_energy": "Nb 81%"}, {"frequency_cm-1": 189, "symmetry": "B1g", "relative_intensity": null, "raman_active": true, "kinetic_energy": "Ni 76%"}, {"frequency_cm-1": 191, "symmetry": "B1u (∥ c)", "relative_intensity": 0, "raman_active": false, "kinetic_energy": "Ni 79%"}, {"frequency_cm-1": 197, "symmetry": "B3g", "relative_intensity": null, "raman_active": true, "kinetic_energy": "Ni 86%"}, {"frequency_cm-1": 203, "symmetry": "B2g", "relative_intensity": null, "raman_active": true, "kinetic_energy": "Ni 84%"}, {"frequency_cm-1": 204, "symmetry": "B1u (∥ c)", "relative_intensity": 0, "raman_active": false, "kinetic_energy": "Ni 41%, Nb 32%, O 22%"}, {"frequency_cm-1": 211, "symmetry": "B1g", "relative_intensity": null, "raman_active": true, "kinetic_energy": "Ni 67%, Nb 20%"}, {"frequency_cm-1": 221, "symmetry": "B1u (∥ c)", "relative_intensity": 0, "raman_active": false, "kinetic_energy": "Nb 58%, Ni 28%"}, {"frequency_cm-1": 222, "symmetry": "B3u (∥ a)", "relative_intensity": 4, "raman_active": false, "kinetic_energy": "Nb 45%, Ni 41%"}, {"frequency_cm-1": 223, "symmetry": "B2u (∥ b)", "relative_intensity": 0, "raman_active": false, "kinetic_energy": "O 51%, Nb 23%, Ni 22%"}, {"frequency_cm-1": 225, "symmetry": "Ag", "relative_intensity": null, "raman_active": true, "kinetic_energy": "Ni 92%"}, {"frequency_cm-1": 230, "symmetry": "B2g", "relative_intensity": null, "raman_active": true, "kinetic_energy": "Nb 37%, Ni 35%, O 26%"}, {"frequency_cm-1": 235, "symmetry": "B3u (∥ a)", "relative_intensity": 0, "raman_active": false, "kinetic_energy": "Ni 42%, O 27%, Nb 24%"}, {"frequency_cm-1": 236, "symmetry": "Au", "relative_intensity": null, "raman_active": false, "kinetic_energy": "Ni 61%, O 29%"}, {"frequency_cm-1": 240, "symmetry": "B3g", "relative_intensity": null, "raman_active": true, "kinetic_energy": "O 49%, Ni 30%, Nb 18%"}, {"frequency_cm-1": 244, "symmetry": "B1g", "relative_intensity": null, "raman_active": true, "kinetic_energy": "Ni 78%, O 19%"}, {"frequency_cm-1": 260, "symmetry": "B3u (∥ a)", "relative_intensity": 0, "raman_active": false, "kinetic_energy": "Ni 84%"}, {"frequency_cm-1": 263, "symmetry": "B1u (∥ c)", "relative_intensity": 0, "raman_active": false, "kinetic_energy": "Ni 62%, Nb 22%, O 15%"}, {"frequency_cm-1": 269, "symmetry": "Au", "relative_intensity": null, "raman_active": false, "kinetic_energy": "O 55%, Ni 33%"}, {"frequency_cm-1": 270, "symmetry": "B2u (∥ b)", "relative_intensity": 0, "raman_active": false, "kinetic_energy": "O 43%, Ni 42%, Nb 15%"}, {"frequency_cm-1": 277, "symmetry": "Ag", "relative_intensity": null, "raman_active": true, "kinetic_energy": "Ni 74%, O 16%"}, {"frequency_cm-1": 287, "symmetry": "B1g", "relative_intensity": null, "raman_active": true, "kinetic_energy": "O 88%"}, {"frequency_cm-1": 293, "symmetry": "B2g", "relative_intensity": null, "raman_active": true, "kinetic_energy": "Ni 63%, Nb 29%"}, {"frequency_cm-1": 301, "symmetry": "B3g", "relative_intensity": null, "raman_active": true, "kinetic_energy": "O 80%, Ni 17%"}, {"frequency_cm-1": 304, "symmetry": "B1u (∥ c)", "relative_intensity": 21, "raman_active": false, "kinetic_energy": "O 68%, Ni 25%"}, {"frequency_cm-1": 305, "symmetry": "B3u (∥ a)", "relative_intensity": 27, "raman_active": false, "kinetic_energy": "O 78%, Ni 17%"}, {"frequency_cm-1": 307, "symmetry": "Au", "relative_intensity": null, "raman_active": false, "kinetic_energy": "O 64%, Ni 25%"}, {"frequency_cm-1": 308, "symmetry": "B3g", "relative_intensity": null, "raman_active": true, "kinetic_energy": "O 69%, Ni 23%"}, {"frequency_cm-1": 313, "symmetry": "B2g", "relative_intensity": null, "raman_active": true, "kinetic_energy": "O 68%, Ni 19%"}, {"frequency_cm-1": 317, "symmetry": "B2u (∥ b)", "relative_intensity": 41, "raman_active": false, "kinetic_energy": "O 49%, Ni 44%"}, {"frequency_cm-1": 333, "symmetry": "Ag", "relative_intensity": null, "raman_active": true, "kinetic_energy": "O 69%, Ni 20%"}, {"frequency_cm-1": 337, "symmetry": "B3g", "relative_intensity": null, "raman_active": true, "kinetic_energy": "O 58%, Ni 36%"}, {"frequency_cm-1": 341, "symmetry": "B3u (∥ a)", "relative_intensity": 16, "raman_active": false, "kinetic_energy": "O 71%, Ni 23%"}, {"frequency_cm-1": 342, "symmetry": "Ag", "relative_intensity": null, "raman_active": true, "kinetic_energy": "O 90%"}, {"frequency_cm-1": 343, "symmetry": "Au", "relative_intensity": null, "raman_active": false, "kinetic_energy": "O 84%", "motion": "turns BO₄ groups"}, {"frequency_cm-1": 345, "symmetry": "B1u (∥ c)", "relative_intensity": 37, "raman_active": false, "kinetic_energy": "O 82%", "motion": "shifts BO₄ groups"}, {"frequency_cm-1": 346, "symmetry": "B2u (∥ b)", "relative_intensity": 3, "raman_active": false, "kinetic_energy": "O 93%", "motion": "turns BO₄ groups"}, {"frequency_cm-1": 347, "symmetry": "B1g", "relative_intensity": null, "raman_active": true, "kinetic_energy": "O 96%", "motion": "turns BO₄ groups"}, {"frequency_cm-1": 355, "symmetry": "B1g", "relative_intensity": null, "raman_active": true, "kinetic_energy": "O 67%"}, {"frequency_cm-1": 368, "symmetry": "B1g", "relative_intensity": null, "raman_active": true, "kinetic_energy": "O 92%"}, {"frequency_cm-1": 373, "symmetry": "Ag", "relative_intensity": null, "raman_active": true, "kinetic_energy": "O 80%"}, {"frequency_cm-1": 378, "symmetry": "B2u (∥ b)", "relative_intensity": 3, "raman_active": false, "kinetic_energy": "O 90%"}, {"frequency_cm-1": 383, "symmetry": "B2g", "relative_intensity": null, "raman_active": true, "kinetic_energy": "O 94%"}, {"frequency_cm-1": 383, "symmetry": "B3u (∥ a)", "relative_intensity": 28, "raman_active": false, "kinetic_energy": "O 64%, Nb 24%"}, {"frequency_cm-1": 389, "symmetry": "B1u (∥ c)", "relative_intensity": 21, "raman_active": false, "kinetic_energy": "O 78%"}, {"frequency_cm-1": 389, "symmetry": "B3g", "relative_intensity": null, "raman_active": true, "kinetic_energy": "O 88%"}, {"frequency_cm-1": 392, "symmetry": "B2g", "relative_intensity": null, "raman_active": true, "kinetic_energy": "O 94%"}, {"frequency_cm-1": 392, "symmetry": "Ag", "relative_intensity": null, "raman_active": true, "kinetic_energy": "O 75%"}, {"frequency_cm-1": 398, "symmetry": "Au", "relative_intensity": null, "raman_active": false, "kinetic_energy": "O 91%", "motion": "turns BO₄ groups"}, {"frequency_cm-1": 413, "symmetry": "B2g", "relative_intensity": null, "raman_active": true, "kinetic_energy": "O 81%"}, {"frequency_cm-1": 419, "symmetry": "B1g", "relative_intensity": null, "raman_active": true, "kinetic_energy": "O 96%"}, {"frequency_cm-1": 426, "symmetry": "B3u (∥ a)", "relative_intensity": 2, "raman_active": false, "kinetic_energy": "O 90%"}, {"frequency_cm-1": 429, "symmetry": "B1u (∥ c)", "relative_intensity": 12, "raman_active": false, "kinetic_energy": "O 84%"}, {"frequency_cm-1": 439, "symmetry": "B2u (∥ b)", "relative_intensity": 2, "raman_active": false, "kinetic_energy": "O 94%"}, {"frequency_cm-1": 441, "symmetry": "Au", "relative_intensity": null, "raman_active": false, "kinetic_energy": "O 90%"}, {"frequency_cm-1": 444, "symmetry": "B3g", "relative_intensity": null, "raman_active": true, "kinetic_energy": "O 97%"}, {"frequency_cm-1": 450, "symmetry": "B3u (∥ a)", "relative_intensity": 36, "raman_active": false, "kinetic_energy": "O 90%", "motion": "turns BO₄ groups"}, {"frequency_cm-1": 451, "symmetry": "B1u (∥ c)", "relative_intensity": 0, "raman_active": false, "kinetic_energy": "O 85%"}, {"frequency_cm-1": 452, "symmetry": "Ag", "relative_intensity": null, "raman_active": true, "kinetic_energy": "O 90%", "motion": "turns BO₄ groups"}, {"frequency_cm-1": 466, "symmetry": "B2g", "relative_intensity": null, "raman_active": true, "kinetic_energy": "O 64%, B 19%", "motion": "shifts BO₄ groups"}, {"frequency_cm-1": 493, "symmetry": "Au", "relative_intensity": null, "raman_active": false, "kinetic_energy": "O 94%", "motion": "bends BO₄ groups"}, {"frequency_cm-1": 494, "symmetry": "B1g", "relative_intensity": null, "raman_active": true, "kinetic_energy": "O 95%", "motion": "bends BO₄ groups"}, {"frequency_cm-1": 511, "symmetry": "B2g", "relative_intensity": null, "raman_active": true, "kinetic_energy": "O 97%", "motion": "bends BO₄ groups"}, {"frequency_cm-1": 512, "symmetry": "B1u (∥ c)", "relative_intensity": 1, "raman_active": false, "kinetic_energy": "O 94%", "motion": "bends BO₄ groups"}, {"frequency_cm-1": 516, "symmetry": "B3g", "relative_intensity": null, "raman_active": true, "kinetic_energy": "O 98%", "motion": "bends BO₄ groups"}, {"frequency_cm-1": 516, "symmetry": "B3u (∥ a)", "relative_intensity": 1, "raman_active": false, "kinetic_energy": "O 96%", "motion": "bends BO₄ groups"}, {"frequency_cm-1": 518, "symmetry": "B2u (∥ b)", "relative_intensity": 0, "raman_active": false, "kinetic_energy": "O 98%", "motion": "bends BO₄ groups"}, {"frequency_cm-1": 519, "symmetry": "Ag", "relative_intensity": null, "raman_active": true, "kinetic_energy": "O 95%", "motion": "bends BO₄ groups"}, {"frequency_cm-1": 595, "symmetry": "Au", "relative_intensity": null, "raman_active": false, "kinetic_energy": "O 98%", "motion": "bends BO₄ groups"}, {"frequency_cm-1": 597, "symmetry": "B1g", "relative_intensity": null, "raman_active": true, "kinetic_energy": "O 98%", "motion": "bends BO₄ groups"}, {"frequency_cm-1": 600, "symmetry": "B3g", "relative_intensity": null, "raman_active": true, "kinetic_energy": "O 97%", "motion": "bends BO₄ groups"}, {"frequency_cm-1": 609, "symmetry": "B2u (∥ b)", "relative_intensity": 8, "raman_active": false, "kinetic_energy": "O 96%", "motion": "bends BO₄ groups"}, {"frequency_cm-1": 632, "symmetry": "B2g", "relative_intensity": null, "raman_active": true, "kinetic_energy": "O 97%", "motion": "bends BO₄ groups"}, {"frequency_cm-1": 635, "symmetry": "B3u (∥ a)", "relative_intensity": 11, "raman_active": false, "kinetic_energy": "O 93%", "motion": "stretches Nb–O"}, {"frequency_cm-1": 647, "symmetry": "Ag", "relative_intensity": null, "raman_active": true, "kinetic_energy": "O 96%", "motion": "bends BO₄ groups"}, {"frequency_cm-1": 687, "symmetry": "B1u (∥ c)", "relative_intensity": 24, "raman_active": false, "kinetic_energy": "O 93%", "motion": "bends BO₄ groups"}, {"frequency_cm-1": 695, "symmetry": "B1u (∥ c)", "relative_intensity": 29, "raman_active": false, "kinetic_energy": "O 84%", "motion": "bends BO₄ groups"}, {"frequency_cm-1": 701, "symmetry": "Au", "relative_intensity": null, "raman_active": false, "kinetic_energy": "O 86%", "motion": "stretches Nb–O"}, {"frequency_cm-1": 703, "symmetry": "Ag", "relative_intensity": null, "raman_active": true, "kinetic_energy": "O 86%", "motion": "bends BO₄ groups"}, {"frequency_cm-1": 706, "symmetry": "B2u (∥ b)", "relative_intensity": 81, "raman_active": false, "kinetic_energy": "O 87%", "motion": "stretches Nb–O"}, {"frequency_cm-1": 707, "symmetry": "B2g", "relative_intensity": null, "raman_active": true, "kinetic_energy": "O 91%", "motion": "bends BO₄ groups"}, {"frequency_cm-1": 708, "symmetry": "B3u (∥ a)", "relative_intensity": 37, "raman_active": false, "kinetic_energy": "O 81%, B 18%", "motion": "bends BO₄ groups"}, {"frequency_cm-1": 741, "symmetry": "B1u (∥ c)", "relative_intensity": 5, "raman_active": false, "kinetic_energy": "O 67%, B 32%"}, {"frequency_cm-1": 741, "symmetry": "B3u (∥ a)", "relative_intensity": 33, "raman_active": false, "kinetic_energy": "O 50%, B 48%", "motion": "stretches B–O"}, {"frequency_cm-1": 744, "symmetry": "Ag", "relative_intensity": null, "raman_active": true, "kinetic_energy": "B 56%, O 42%", "motion": "stretches B–O"}, {"frequency_cm-1": 778, "symmetry": "B1g", "relative_intensity": null, "raman_active": true, "kinetic_energy": "O 71%, B 21%", "motion": "stretches Nb–O"}, {"frequency_cm-1": 780, "symmetry": "B2g", "relative_intensity": null, "raman_active": true, "kinetic_energy": "O 82%, B 17%", "motion": "stretches B–O"}, {"frequency_cm-1": 798, "symmetry": "B3g", "relative_intensity": null, "raman_active": true, "kinetic_energy": "O 74%, B 16%", "motion": "stretches Nb–O"}, {"frequency_cm-1": 827, "symmetry": "B3u (∥ a)", "relative_intensity": 7, "raman_active": false, "kinetic_energy": "O 95%", "motion": "stretches Nb–O"}, {"frequency_cm-1": 832, "symmetry": "B1u (∥ c)", "relative_intensity": 0, "raman_active": false, "kinetic_energy": "O 93%", "motion": "stretches B–O"}, {"frequency_cm-1": 833, "symmetry": "Ag", "relative_intensity": null, "raman_active": true, "kinetic_energy": "O 84%"}, {"frequency_cm-1": 840, "symmetry": "Ag", "relative_intensity": null, "raman_active": true, "kinetic_energy": "O 86%", "motion": "stretches Nb–O"}, {"frequency_cm-1": 850, "symmetry": "B3u (∥ a)", "relative_intensity": 19, "raman_active": false, "kinetic_energy": "O 74%, B 25%", "motion": "stretches B–O"}, {"frequency_cm-1": 858, "symmetry": "B2u (∥ b)", "relative_intensity": 72, "raman_active": false, "kinetic_energy": "B 77%, O 22%", "motion": "stretches B–O antisymmetrically"}, {"frequency_cm-1": 861, "symmetry": "B2g", "relative_intensity": null, "raman_active": true, "kinetic_energy": "O 95%", "motion": "stretches Nb–O"}, {"frequency_cm-1": 871, "symmetry": "B3g", "relative_intensity": null, "raman_active": true, "kinetic_energy": "B 62%, O 33%", "motion": "stretches B–O antisymmetrically"}, {"frequency_cm-1": 887, "symmetry": "B1u (∥ c)", "relative_intensity": 7, "raman_active": false, "kinetic_energy": "O 56%, B 40%"}, {"frequency_cm-1": 893, "symmetry": "B2g", "relative_intensity": null, "raman_active": true, "kinetic_energy": "B 55%, O 43%", "motion": "stretches B–O antisymmetrically"}, {"frequency_cm-1": 911, "symmetry": "Au", "relative_intensity": null, "raman_active": false, "kinetic_energy": "B 71%, O 28%", "motion": "stretches B–O antisymmetrically"}, {"frequency_cm-1": 949, "symmetry": "B1g", "relative_intensity": null, "raman_active": true, "kinetic_energy": "B 53%, O 41%", "motion": "stretches B–O antisymmetrically"}, {"frequency_cm-1": 1012, "symmetry": "Ag", "relative_intensity": null, "raman_active": true, "kinetic_energy": "B 78%, O 22%", "motion": "stretches B–O antisymmetrically"}, {"frequency_cm-1": 1013, "symmetry": "B1u (∥ c)", "relative_intensity": 100, "raman_active": false, "kinetic_energy": "B 78%, O 22%", "motion": "stretches B–O antisymmetrically"}, {"frequency_cm-1": 1022, "symmetry": "B3u (∥ a)", "relative_intensity": 1, "raman_active": false, "kinetic_energy": "B 78%, O 21%", "motion": "stretches B–O antisymmetrically"}, {"frequency_cm-1": 1024, "symmetry": "B2g", "relative_intensity": null, "raman_active": true, "kinetic_energy": "B 79%, O 21%", "motion": "stretches B–O antisymmetrically"}]}, "ground_state": {"method": "r²SCAN+U", "program": "dft", "energy_above_hull_meV_per_atom": 0, "magnetic_order": "antiferromagnetic"}, "notes_on_the_results": {"notes": ["The second strongest line, at 706 cm⁻¹, is 81% as strong as the strongest, so a small error could make them change places.", "The Born charges, as means over directions and each element's atoms, are 2.22 for Ni, 5.74 for Nb, 2.51 for B and −2.12 for O. A line's dipole needn't follow from the mean Born charges, since their principal values run from 1.77 to 3.16 for B and from −3.93 to −0.95 for O."]}, "run_times": {"this_property": ["r²SCAN+U finite-difference Γ-point phonons with their ground state (40 atoms, 45 k-points, spin-polarised): 35 min on 16 vCPUs (AMD EPYC).", "r²SCAN+U single point with Berry-phase polarisation, 35 runs (40 atoms, 45 k-points, spin-polarised): 21 to 65 s each on 16 vCPUs (AMD EPYC), summing to 29 min.", "HSE06 single point (40 atoms, 8 k-points, spin-polarised): 56 s on 16 vCPUs (AMD EPYC).", "HSE06 DFPT permittivity and Born charges with their ground state (40 atoms, 8 k-points, further k-points of its own for the field's response, spin-polarised): 9.1 min on 32 vCPUs (AMD EPYC).", "Together these used 22 vCPU-hours."]}}